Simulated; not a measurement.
{"formula": "HfW2O8", "space_group": "P2_13", "property": "surface energy and band edges", "of": {"face": "(1 0 0)", "termination": "2 O, with O at 0.23 Å and W at 1.22 Å beneath it as cut"}, "method": {"name": "r²SCAN on a slab, with HSE06 for the band edges that are marked so", "program": "dft", "known_error": "In our tests on ten faces, ionisation energies were on average 0.4 eV off in HSE06 and 0.8 in r²SCAN, and up to 1.1 and 1.7 too low (MgO), and seven faces' affinities 0.3 and 0.4 eV off on average, and up to 0.9 and 1.2; the surface energy is untested."}, "notes": ["The band edges are the crystal's own, and leave out the face's states in the gap.", "The cut isn't flat, but goes round some atoms.", "The cut breaks 4.8 Hf–O (2.04 to 2.09 Å) bonds per nm², for the two new faces together.", "The slab is bare and stoichiometric. A learned potential (PET-OMat) chose its cut and starting positions, from which r²SCAN relaxed it, with its middle held. A reconstruction may have been missed.", "The values leave out spin–orbit coupling.", "The remaining notes are on the crystal's structure and ground state.", "In a wide-gap oxide of Ti, V, Nb, Ta, Mo or W, the gap in r²SCAN is typically 0 to 15% below the measured edge of absorption, by our tests."], "caution": "Some of these results are doubtful; see the notes after them.", "values": {"surface_energy_J_per_m2": 0.65, "ionisation_energy_eV": 9.37, "electron_affinity_eV": 4.97, "ionisation_energy_hse06_eV": 10.17, "electron_affinity_hse06_eV": 4.72, "gap_at_face_eV": 3.45, "filled_surface_states_above_valence_top_eV": 0.83, "empty_surface_states_below_conduction_bottom_eV": 0.12, "tensile_surface_stress_averaged_over_directions_N_per_m": 0.6, "outer_atoms_move_out_from_slab_middle_A": {"O": {"least": -0.08, "greatest": 0.42}}}, "structure": {"cell": {"a": 9.171}, "sites": [["Hf", "4a", 0.2515, 0.2515, 0.2515], ["W", "4a", 0.5913, 0.5913, 0.5913], ["W", "4a", 0.8509, 0.8509, 0.8509], ["O", "4a", 0.4834, 0.4834, 0.4834], ["O", "4a", 0.7418, 0.7418, 0.7418], ["O", "12b", 0.038, 0.8069, 0.8178], ["O", "12b", 0.0446, 0.3028, 0.188]], "relaxed_in": "r²SCAN", "starting_structure": "a calculated one from the Materials Project", "slab": {"atoms": 132, "thickness_A": 27.5, "surface_cell": {"a": 9.17, "b": 9.17, "gamma": 90.0}}}, "ground_state": {"method": "r²SCAN", "program": "dft", "energy_above_hull_meV_per_atom": 40, "magnetic_order": "none"}, "notes_on_the_results": {"notes": ["Relaxing moves O atoms by up to 1.7 Å, so the values are of a face that has rearranged, and may no longer end as it was cut.", "The surface stress isn't converged with thickness: a thinner slab gives 0.9 N/m."]}, "run_times": {"this_property": ["The learned potential PET-OMat, first guess at the structure, which DFT may not use (44 atoms): 9 s on 4 vCPUs (Intel Xeon).", "The learned potential PET-OMat, screening and relaxations of candidate slabs, 4 runs: from 2.5 min (at most 128 atoms, 1 face) to 9.5 min (at most 200 atoms, 5 faces) on 16 vCPUs, summing to 22 min.", "r²SCAN relaxation in a fixed cell, 6 runs (4 k-points, cell with vacuum): from 90 s (88 atoms, 10 steps) to 4.3 min (132 atoms, 12 steps) on 16 vCPUs (AMD EPYC), summing to 15 min.", "r²SCAN single point, 9 runs (cell with vacuum): from 31 s (88 atoms, 4 k-points) to 2.3 min (132 atoms, 9 k-points) on 16 vCPUs (AMD EPYC), summing to 9.9 min.", "r²SCAN single point, 3 runs (44 atoms): from 40 s (3×3×3 k-mesh) to 1.7 min (20 k-points) on 4 vCPUs (AMD EPYC), summing to 3.7 min.", "r²SCAN single point with band energies, 3 runs (132 atoms, cell with vacuum): from 2.4 min (4 k-points, bands at 6 k-points) to 5.1 min (6 k-points, bands at 12 k-points) on 16 vCPUs (AMD EPYC), summing to 12 min.", "r²SCAN single point with band energies, 2 runs (44 atoms, bands at 1 k-point): 29 s (2×2×2 k-mesh) and 46 s (3×3×3 k-mesh) on 4 vCPUs (AMD EPYC).", "HSE06 single point with band energies (44 atoms, 2×2×2 k-mesh, bands at 1 k-point): 28 s on 16 vCPUs (AMD EPYC).", "HSE06 single point, 2 runs (88 atoms, cell with vacuum): 40 min (2 k-points) and 53 min (4 k-points) on 32 vCPUs.", "Together these used 66 vCPU-hours.", "These runs were for 3 cuts of its faces together."]}}